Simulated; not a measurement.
{"formula": "NaAg3HfSe4", "space_group": "P-43m", "property": "spin–orbit splittings at the band edges", "method": {"name": "r²SCAN with spin–orbit coupling", "program": "dft", "known_error": "In our tests on 11 semiconductors with no atom heavier than tellurium, r²SCAN's split-off energies were typically 5% under the measured ones (in Carrier and Wei, arXiv:cond-mat/0403409), while its gaps are usually too narrow, and its spin splittings have had only one test against measurement (Sakano et al., arXiv:1205.3005)."}, "notes": ["The bands, and so the gap, were made self-consistent with spin–orbit coupling, with no atom moved.", "The remaining notes are on the crystal's structure and ground state.", "r²SCAN+rVV10 puts Cu's and Ag's filled d levels too high, so such a compound's gap is typically 0.6 to 1.1 eV too narrow, and can close."], "structure": {"cell": {"a": 6.258}, "sites": [["Na", "1a", 0, 0, 0], ["Ag", "3c", 0, 0.5, 0.5], ["Hf", "1b", 0.5, 0.5, 0.5], ["Se", "4e", 0.2659, 0.2659, 0.2659]], "relaxed_in": "r²SCAN+rVV10", "starting_structure": "a calculated one from the Open Quantum Materials Database"}, "values": {"r²SCAN_gap_without_the_coupling_eV": 1.58, "r²SCAN_gap_with_the_coupling_eV": 1.56, "valence_top_at": "R", "conduction_bottom_at": "Γ", "valence_split_off_energy_eV": 0.059, "valence_spin_splitting_meV": 0, "conduction_spin_splitting_meV": 0, "conduction_spin_splitting_coefficient_α_eV_Å": "under 0.05"}, "ground_state": {"method": "r²SCAN+rVV10", "program": "dft", "energy_above_hull_meV_per_atom": 71, "magnetic_order": "none"}, "notes_on_the_results": {"notes": ["Without the coupling, the valence edge at R is a threefold level. With it, the edge there is fourfold, counting spins, and a twofold level lies 59 meV lower, which is the split-off energy.", "Without the coupling, the conduction edge isn't a threefold level that lies clear of the other bands, so it gets no split-off energy.", "Spins at the valence edge: the band's two branches lie within 1 meV of each other. At R the level is fourfold, or nearly, so no one linear coefficient describes it.", "Spins at the conduction edge: the band's two branches lie within 1 meV of each other. Near Γ they have no splitting that is linear in k, or one with a coefficient under 0.05 eV Å."]}, "run_times": {"this_property": ["r²SCAN single point, 2 runs (9 atoms): 7 s (54 k-points) and 12 s (256 k-points) on 4 vCPUs (AMD EPYC).", "r²SCAN single point with band energies, 2 runs (9 atoms, 54 k-points): 10 s (bands at 4 k-points) and 12 s (bands at 19 k-points) on 4 vCPUs (AMD EPYC).", "r²SCAN+SOC single point with band energies (9 atoms, 54 k-points, with a search for the band edges over many further k-points): 29 s on 16 vCPUs (AMD EPYC).", "Together these used 10 vCPU-minutes."]}}